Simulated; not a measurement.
{"formula": "Ba2CrSbO6", "space_group": "Fm-3m", "property": "magnetic ground state among collinear orders", "method": {"name": "r²SCAN+U (U = 1 eV on Cr)", "program": "dft", "known_error": "On oxides and halides with a U in our tests, it told rightly whether a magnet has a net moment or is an antiferromagnet in 158 of 184, missed measured ordered moments by 0.3 μB on average, and gave an order to 10 of 11 that really have none. Its competing phases and elements may have used one too. Put on one zero, their energies agreed within 0.13 meV per atom in nine of ten, but about one magnetic run in fifty ended in another state."}, "notes": ["The moments are spins alone, and a site's is that within a sphere whose radius is about 0.4 of its atom's shortest bond.", "The values with spin–orbit coupling rest on a further run, with no atom moved and the spins started along c. All the others leave it out.", "In our tests on oxides, the gap in r²SCAN with a U missed measured ones by 0.5 eV on average, and was about as often too wide as too narrow."], "caution": "Some of these results are doubtful; see the notes after them.", "structure": {"cell": {"a": 8.066}, "sites": [["Ba", "8c", 0.25, 0.25, 0.25], ["Cr", "4a", 0, 0, 0], ["Sb", "4b", 0.5, 0.5, 0.5], ["O", "24e", 0.2523, 0, 0]], "relaxed_in": "r²SCAN+U (U = 1 eV on Cr)", "starting_structure": "a calculated one from the Alexandria database"}, "values": {"magnetic_order": "antiferromagnetic", "kind_of_order_is_decided_in_this_method": true, "net_moment_μB_per_formula_unit": 0.0, "site_moments_μB": {"Cr": [2.47, -2.47]}, "with_spin_orbit": {"sizes_of_spin_moments_μB": {"Cr": 2.47}}, "without_it_on_the_same_k_points": {"sizes_of_spin_moments_μB": {"Cr": 2.47}}, "list_of_orders": [{"order": "the ground state's order (spins opposed in 2/3 of the Cr–Cr pairs at 5.70 Å)", "energy_meV_per_magnetic_atom": -5.0}, {"order": "spins opposed in half of the Cr–Cr pairs at 5.70 Å", "energy_meV_per_magnetic_atom": -4.0}, {"order": "parallel spins", "energy_meV_per_magnetic_atom": 0}, {"order": "no moments", "energy_meV_per_magnetic_atom": 3330}]}, "ground_state": {"method": "r²SCAN+U", "program": "dft", "energy_above_hull_meV_per_atom": 0}, "notes_on_the_results": {"notes": ["By their coarse meshes of k-points, the list's energies can be several meV off.", "Spins are opposed in 2/3 of the Cr–Cr pairs at 5.70 Å and in none at 8.07 Å. The spins form alternating (100) layers, 4.0 Å apart.", "This is the lowest state found from four collinear starts. The list's distances and energies, per Cr, are from rougher runs with fewer k-points, on the structure relaxed from parallel spins. With the full k-points, and relaxed only where that promised a gain, this state lies 5.0 meV per Cr below parallel spins. Relaxing this order promised next to no gain, so its structure is the one to which the parallel start relaxed. In the list, the state at +3330 is a metal."]}}